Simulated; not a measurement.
{"formula": "Pt2CrS6", "space_group": "C2/m", "property": "magnetic ground state among collinear orders", "method": {"name": "r²SCAN+rVV10", "program": "dft", "known_error": "On metals of V to Ni other than oxides and halides in our tests, it told rightly whether a magnet has a net moment or is an antiferromagnet in 82 of 96, made strong magnets' net moments 14% too large on average, and gave moments to 13 of 22 that have no magnetic order. Its competing phases and elements may have used any of our builds. Put on one zero, their energies agreed within 0.13 meV per atom in nine of ten, but about one magnetic run in fifty ended in another state."}, "notes": ["The moments are spins alone, and a site's is that within a sphere whose radius is about 0.4 of its atom's shortest bond.", "A label such as S1 counts that element's sites, in the structure's order.", "The values with spin–orbit coupling rest on a further run, with no atom moved and the spins started along c. All the others leave it out.", "The polarisation is averaged over about 0.1 eV.", "Moments that are too large can reverse the polarisation's sign, as they do in iron.", "In our tests, without rVV10, r²SCAN made most magnetic metals' net moments too large, a few by over half. A weak moment can be several times too large, and even a large one may not be real.", "Without a U, r²SCAN+rVV10 can turn an insulating sulfide or selenide with moments into a metal, as r²SCAN did GaV₄S₈ in our tests, though most such metals had no gap in HSE06 either."], "caution": "Some of these results are doubtful; see the notes after them.", "values": {"magnetic_order": "ferromagnetic", "kind_of_order_is_decided_in_this_method": false, "net_moment_μB_per_formula_unit": 2.47, "magnetisation_T": 0.17, "site_moments_μB": {"Cr": 2.6, "S1": -0.07, "S3": -0.12}, "spin_polarisation_at_fermi_level_percent": 35, "with_spin_orbit": {"sizes_of_spin_moments_μB": {"Cr": 2.61}, "net_spin_moment_μB_per_formula_unit": 2.5}, "without_it_on_the_same_k_points": {"sizes_of_spin_moments_μB": {"Cr": 2.6}, "net_spin_moment_μB_per_formula_unit": 2.48}, "list_of_orders": [{"order": "parallel spins", "energy_meV_per_magnetic_atom": 0}, {"order": "spins opposed in none of the Cr–Cr pairs at 3.52 Å, none at 5.72 Å and all at 9.13 Å", "energy_meV_per_magnetic_atom": 5.2}, {"order": "spins opposed in none of the Cr–Cr pairs at 3.52 Å, half at 5.72 Å and none at 9.13 Å", "energy_meV_per_magnetic_atom": 10.3}, {"order": "spins opposed in none of the Cr–Cr pairs at 3.52 Å, all at 5.72 Å and all at 9.13 Å", "energy_meV_per_magnetic_atom": 21}, {"order": "spins opposed in all of the Cr–Cr pairs at 3.52 Å, half at 5.72 Å and half at 9.13 Å", "energy_meV_per_magnetic_atom": 56}]}, "structure": {"cell": {"a": 10.895, "b": 3.519, "c": 9.815, "beta": 115.24}, "sites": [["Pt", "4i", 0.3364, 0, 0.6703], ["Cr", "2a", 0, 0, 0], ["S", "4i", 0.0006, 0, 0.2435], ["S", "4i", 0.3259, 0, 0.4222], ["S", "4i", 0.3371, 0, 0.9127]], "relaxed_in": "r²SCAN+rVV10", "starting_structure": "a calculated one from the Alexandria database"}, "ground_state": {"method": "r²SCAN+rVV10", "program": "dft", "energy_above_hull_meV_per_atom": 76}, "notes_on_the_results": {"notes": ["By their coarse meshes of k-points, the list's energies can be several meV off.", "The magnetic order is undecided, since the lowest states are too close to rank with confidence. One of them has opposed spins and no net moment, and the values are for another.", "This is the lowest state found from nine collinear starts. The list's distances and energies, per Cr, are from rougher runs with fewer k-points, on the structure relaxed from parallel spins. With the two compared states relaxed and with the full k-points, the best other state lies 3.7 meV per Cr higher. The list leaves out further states, from +28 up.", "It isn't a half-metal: the minority spin has a gap of 0.89 eV, but the Fermi level lies 0.28 eV below it."]}}